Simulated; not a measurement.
{"formula": "La5Sn3N", "space_group": "P6_3/mcm", "property": "band gap", "method": {"name": "HSE06, without phonons or spin–orbit coupling, but for the values that name the coupling", "program": "dft", "known_error": "In our tests HSE06 closed several narrow gaps, of up to 0.3 eV, and an optical one of 0.75 eV. A zero can also be false where the real crystal has a lower symmetry."}, "notes": ["The calculation keeps the crystal's symmetry, so it could miss a gap that needs orbitals or charges to order, or atoms to pair."], "values": {"band_gap_eV": 0.0, "band_gap_with_spin_orbit_eV": 0.0}, "structure": {"cell": {"a": 9.44, "c": 6.929}, "sites": [["La", "4d", "1/3", "2/3", 0], ["La", "6g", 0.2145, 0, 0.25], ["Sn", "6g", 0.5953, 0, 0.25], ["N", "2b", 0, 0, 0]], "relaxed_in": "r²SCAN", "starting_structure": "a calculated one from the Alexandria database"}, "ground_state": {"method": "r²SCAN", "program": "dft", "energy_above_hull_meV_per_atom": 8, "band_gap_eV": 0.0, "band_gap_with_spin_orbit_eV": 0.0, "magnetic_order": "none"}, "notes_on_the_results": {"notes": ["The valence and conduction bands overlap, by at least 0.03 eV.", "When HSE06 is made self-consistent with spin–orbit coupling, any gap is still under 0.05 eV."]}, "run_times": {"this_property": ["HSE06 single point with band energies (18 atoms, 36 k-points, bands at 6 k-points): 60 s on 32 vCPUs (AMD EPYC).", "HSE06+SOC single point with band energies (18 atoms, 36 k-points, bands at 1 k-point): 9.1 min on 16 vCPUs (Intel Xeon).", "Together these used 3.0 vCPU-hours."]}}